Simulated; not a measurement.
{"formula": "Sr3CoRhO6", "space_group": "C2/c", "property": "effective masses", "method": {"name": "r²SCAN+U without spin–orbit coupling or phonons, as the bare bands' conductivity masses, averaged over each edge's carriers at 300 K", "program": "The DFT code and BoltzTraP2 26.3.1"}, "notes": ["A carrier's mass is the harmonic mean over directions.", "The distance to the next band is the least at one k-point, among the states within 0.1 eV of the edge.", "A density-of-states mass is that of one band with both spins which would hold as many carriers.", "The moments are held in their order, which a real crystal may have lost at 300 K. Another order, even of nearly the same energy, can halve or double a heavy mass.", "Values are capped at 50 mₑ. A heavier mass is only rough, and the interpolation's noise can make it far too light.", "These masses can depend strongly on the U, and with the same U two codes differed by a quarter in one of our tests. Real carriers in such a crystal may hop as small polarons, which are left out.", "Coordinates of k are in the reciprocal axes of the conventional cell.", "The remaining notes are on the crystal's structure and ground state.", "r²SCAN+U can choose the wrong magnetic order, or give one to a crystal that really has none.", "With a U, an order of the d orbitals can distort a crystal far more than it really does."], "caution": "Some of these results are doubtful; see the notes after them.", "values": {"electron_mass_mₑ": 27, "electron_masses_by_direction_mₑ": {"at 7° from [10−1]": 18, "at 12° from [101]": 29, "along b": "over 50"}, "electron_density_of_states_mass_mₑ": 12, "effective_density_of_conduction_states_at_300_K_per_cm3": 1.1e+21, "conduction_bottom_at": "zone-boundary point k = (0, 1, 0)", "distance_to_the_next_conduction_band_of_its_spin_eV": 0.0, "distance_to_the_conduction_bottom_of_the_other_spin_eV": 2.36, "hole_mass_mₑ": 4.9, "hole_masses_by_direction_mₑ": {"at 14° from the normal to the bc plane": 3.4, "along b": 5.3, "at 14° from c": 8.0}, "hole_density_of_states_mass_mₑ": 4.6, "effective_density_of_valence_states_at_300_K_per_cm3": 2.5e+20, "valence_top_at": "zone-boundary point k = (0, 1, 0)", "distance_to_the_next_valence_band_of_its_spin_eV": 0.0, "distance_to_the_valence_top_of_the_other_spin_eV": 0.01}, "structure": {"cell": {"a": 9.311, "b": 9.628, "c": 6.588, "beta": 93.9}, "sites": [["Sr", "4e", 0, 0.1147, 0.25], ["Sr", "8f", 0.1829, 0.4318, 0.3819], ["Co", "4e", 0, 0.7439, 0.25], ["Rh", "4c", 0.25, 0.25, 0], ["O", "8f", 0.0572, 0.3463, 0.0296], ["O", "8f", 0.1275, 0.0885, 0.908], ["O", "8f", 0.2295, 0.3169, 0.714]], "relaxed_in": "r²SCAN+U (U = 2.3 eV on Co)", "starting_structure": "a guess, made by putting other elements into another crystal's structure, and relaxing or resizing it with learned potentials"}, "ground_state": {"method": "r²SCAN+U", "program": "dft", "energy_above_hull_meV_per_atom": 0, "magnetic_order": "ferromagnetic", "kind_of_order_is_decided_in_this_method": false}, "notes_on_the_results": {"notes": ["Electrons, whose edge lies at the zone-boundary point k = (0, 1, 0): 17.9 mₑ at 7° from [10−1], 29.4 at 12° from [101] and 50 along b, with a harmonic mean of 27.3. Their density-of-states mass, that of one band with both spins which would hold as many carriers as all their valleys do, is 12.2 mₑ. At the edge's own wavevector, the next band of its spin lies 0.10 eV higher. Among the states within 0.1 eV of the edge, that vertical distance falls to zero. The other spin's edge lies about 2.36 eV higher.", "HSE06 puts the conduction bottom at zone-boundary point k = (0.5, 0.5, −0.5), so the electrons' masses may differ from these.", "The gap of these bands, 0.36 eV, is well under HSE06's, 1.72, but HSE06 can overstate the gaps of such compounds, so either may be the nearer.", "The real crystal may be a metal, without these band edges.", "The remaining notes are on the crystal's structure and ground state.", "The crystal's relaxation began in space group R-3c with 22 atoms in the primitive cell, and didn't keep that symmetry.", "The magnetic order is undecided, since the lowest states are too close to rank with confidence.", "The crystal has moments on Rh, which has no U, and in our tests on such compounds the gap in r²SCAN+U was typically a third of HSE06's.", "The ground state leaves out spin–orbit coupling, which is strong on Rh, and can change or remove the moments, and with them the order and any gap."], "on_the_method": {"known_error": "We have no test on magnets or on bands as narrow as its electrons' and holes', whose masses depend strongly on the functional and the U, and whose real carriers often hop as small polarons."}}, "run_times": {"this_property": ["r²SCAN+U single point with band energies, 6 runs (22 atoms, 384 k-points, spin-polarised): from 64 s (bands at 1 k-point) to 2.8 min (bands at 320 k-points) on 16 vCPUs (AMD EPYC), summing to 11 min.", "BoltzTraP2, band interpolation and Boltzmann transport (22 atoms, 10 bands, 486 irreducible k-points): 8 s on 4 vCPUs (AMD EPYC).", "Together these used 2.9 vCPU-hours."]}}